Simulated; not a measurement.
{"formula": "BaMn3(PO4)3", "space_group": "Imma", "property": "magnetic ground state among collinear orders", "method": {"name": "r²SCAN+U (U = 1.7 eV on Mn)", "program": "dft", "known_error": "On oxides and halides with a U in our tests, it told rightly whether a magnet has a net moment or is an antiferromagnet in 158 of 184, missed measured ordered moments by 0.3 μB on average, and gave an order to 10 of 11 that really have none. Its competing phases and elements may have used any of our builds. Put on one zero, their energies agreed within 0.13 meV per atom in nine of ten, but about one magnetic run in fifty ended in another state."}, "notes": ["The moments are spins alone, and a site's is that within a sphere whose radius is about 0.4 of its atom's shortest bond.", "A label such as Mn1 counts that element's sites, in the structure's order.", "In our tests on oxides of divalent Mn or Ni, the gap in r²SCAN with a U was mostly too narrow, by up to 1.8 eV."], "caution": "Some of these results are doubtful; see the notes after them.", "structure": {"cell": {"a": 10.407, "b": 14.005, "c": 6.729}, "sites": [["Ba", "4e", 0, 0.25, 0.3871], ["Mn", "4a", 0, 0, 0], ["Mn", "8g", 0.25, 0.6322, 0.25], ["P", "4e", 0, 0.25, 0.8995], ["P", "8g", 0.25, 0.0707, 0.25], ["O", "8h", 0, 0.1598, 0.0263], ["O", "8i", 0.1183, 0.25, 0.7581], ["O", "16j", 0.1381, 0.0018, 0.7999], ["O", "16j", 0.2113, 0.1304, 0.4287]], "relaxed_in": "r²SCAN+U (U = 1.7 eV on Mn)", "starting_structure": "a measured one from the Crystallography Open Database"}, "values": {"magnetic_order": "ferromagnetic", "kind_of_order_is_decided_in_this_method": false, "net_moment_μB_per_formula_unit": 14.0, "magnetisation_T": 0.67, "site_moments_μB": {"Mn1": 3.57, "Mn2": 4.24, "O1": 0.04, "O2": 0.04}, "list_of_orders": [{"order": "spins opposed in all of the Mn2–Mn2 pairs at 3.30 Å, none of the Mn1–Mn2 pairs at 3.61 Å and none of the Mn1–Mn1 pairs at 6.20 Å", "energy_meV_per_magnetic_atom": -0.9}, {"order": "parallel spins", "energy_meV_per_magnetic_atom": 0}, {"order": "spins opposed in half of the Mn2–Mn2 pairs at 3.30 Å, 1/4 of the Mn1–Mn2 pairs at 3.61 Å and none of the Mn1–Mn1 pairs at 6.20 Å", "energy_meV_per_magnetic_atom": 5.6}]}, "ground_state": {"method": "r²SCAN+U", "program": "dft", "energy_above_hull_meV_per_atom": 0}, "notes_on_the_results": {"notes": ["By their coarse meshes of k-points, the list's energies can be several meV off.", "In r²SCAN the crystal comes out antiferromagnetic instead.", "The magnetic order is undecided, since the lowest states are too close to rank with confidence. One of them has opposed spins and no net moment, and the values are for another.", "No state is clearly lower than this one, of those found from 19 collinear starts. The list's distances and energies, per Mn, are from rougher runs with fewer k-points, on the structure relaxed from parallel spins. With the full k-points, and relaxed only where that promised a gain, the best other state lies 0.9 meV per Mn lower. That is so slight that parallel spins are shown by convention. The gap depends on the order: in r²SCAN+U and on the same k-points, another state, with opposed spins and no net moment, has a gap that is 0.09 eV wider. The list leaves out further states, from +5.6 up.", "The electrons with a U may settle in several states, and this is the lowest that a search found in this cell."]}}